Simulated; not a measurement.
{"formula": "Bi2Ge3Se6", "space_group": "R3m", "property": "Seebeck coefficient against doping and temperature", "of": {"carriers": "holes"}, "method": {"name": "Boltzmann equation at a constant relaxation time, on r²SCAN's bands with spin–orbit coupling and without rVV10", "program": "The DFT code and BoltzTraP2 26.3.1", "known_error": "In our tests on six undoped semimetals at 300 K, it had the wrong sign in four, and missed the measured coefficients by 9 to 177 μV/K. In later tests with the DFT code on ScAs and WSi₂, whose bands overlap by over 1 eV, it had the right signs, and missed their small coefficients by up to 7 μV/K. Our only test on a doped crystal whose bands overlap by over 0.1 eV in r²SCAN was Cu₃SbSe₄, which is really a semiconductor, and there it missed measured coefficients by up to 340 μV/K. Our checks add no k-points between the lines that a note describes, so a value can occasionally be off by several times what they show, above all where many bands cross near an edge, as in a supercell."}, "notes": ["Each mass is that of one parabolic band with as many holes and the same conductivity or Seebeck coefficient. Those are of the holes alone, and count the undoped crystal's own among them.", "The values without an axis are for grains of all orientations side by side.", "While one sign of carrier conducts, the coefficient depends on how the relaxation time changes with energy, and not on its length. The second set of values has scattering in proportion to the density of states, which in doped crystals missed measurements by more, nearly always falling short, and sometimes had the wrong sign. Among undoped semimetals it had the measured sign in CoSi, NbP, NbAs, TaAs and ScAs, but on r²SCAN's bands not in Fe₂VAl.", "Doping only moves the Fermi level in the static crystal's bands, which is crude at 10²¹ per cm³. Phonon drag and polarons are left out, and whether the crystal can be so doped or so heated isn't calculated."], "caution": "Some of these results are doubtful; see the notes after them.", "values": {"net_doping_per_cm3": [1e+18, 1e+19, 1e+20, 1e+21], "seebeck_coefficient_microvolt_per_K": {"300 K": [-2, -2, -3, 2], "600 K": [-7, -7, -7, 1], "900 K": [-10, -10, -9, 7]}, "seebeck_coefficient_with_scattering_by_density_of_states_microvolt_per_K": {"300 K": [13, 14, 19, 7], "600 K": [24, 24, 26, 10], "900 K": [29, 29, 29, 10]}, "seebeck_coefficient_by_axis_microvolt_per_K": {"a": {"300 K": [-2, -2, -3, 0], "600 K": [-8, -8, -8, -1], "900 K": [-13, -13, -12, 5]}, "c": {"300 K": [-1, -1, -6, 15], "600 K": [-1, -1, -4, 13], "900 K": [5, 5, 4, 21]}}, "conductivity_over_relaxation_time_1e18_per_ohm_m_s": {"300 K": [34, 34, 34, 30], "600 K": [33, 33, 33, 31], "900 K": [33, 33, 33, 32]}, "conductivity_over_relaxation_time_by_axis_1e18_per_ohm_m_s": {"a": {"300 K": [42, 42, 42, 38], "600 K": [42, 42, 42, 39], "900 K": [42, 42, 42, 40]}, "c": {"300 K": [17, 17, 17, 13], "600 K": [16, 16, 16, 14], "900 K": [15, 15, 15, 15]}}, "undoped_seebeck_coefficient_microvolt_per_K": {"300 K": -2, "600 K": -7, "900 K": -10}, "undoped_seebeck_coefficient_with_scattering_by_density_of_states_microvolt_per_K": {"300 K": 13, "600 K": 24, "900 K": 29}, "undoped_seebeck_coefficient_by_axis_microvolt_per_K": {"a": {"300 K": -2, "600 K": -8, "900 K": -13}, "c": {"300 K": -1, "600 K": -1, "900 K": 5}}, "undoped_conductivity_over_relaxation_time_1e18_per_ohm_m_s": {"300 K": 34, "600 K": 33, "900 K": 33}, "undoped_conductivity_over_relaxation_time_by_axis_1e18_per_ohm_m_s": {"a": {"300 K": 42, "600 K": 42, "900 K": 42}, "c": {"300 K": 17, "600 K": 16, "900 K": 15}}, "undoped_carriers_of_each_sign_per_cm3": {"300 K": 3.2e+20, "600 K": 3.8e+20, "900 K": 4.6e+20}, "fermi_level_below_the_valence_band_top_eV": {"300 K": [0.17, 0.18, 0.19, 0.36], "600 K": [0.18, 0.18, 0.19, 0.36], "900 K": [0.19, 0.19, 0.2, 0.36]}, "conductivity_mass_in_electron_masses": {"300 K": [0.48, 0.48, 0.51, 0.96], "600 K": [0.57, 0.57, 0.6, 1.0], "900 K": [0.69, 0.69, 0.72, 1.1]}, "seebeck_mass_in_electron_masses": {"300 K": [0.63, 0.63, 0.61, 0.2], "600 K": [0.57, 0.57, 0.55, 0.29], "900 K": [0.55, 0.54, 0.53, 0.44]}, "highest_power_factor_over_relaxation_time_1e10_W_per_m_K2_s": {"300 K": 0.013, "600 K": 0.0047, "900 K": 0.17}, "doping_at_that_power_factor_per_cm3": {"300 K": 1e+21, "600 K": 1e+21, "900 K": 1e+21}, "seebeck_coefficient_at_that_power_factor_microvolt_per_K": {"300 K": 2, "600 K": 1, "900 K": 7}, "overlap_of_these_bands_eV": 0.32}, "structure": {"cell": {"a": 3.968, "c": 62.151}, "sites": [["Bi", "3a", 0, 0, 0], ["Bi", "3a", 0, 0, 0.2685], ["Ge", "3a", 0, 0, 0.4526], ["Ge", "3a", 0, 0, 0.5388], ["Ge", "3a", 0, 0, 0.7291], ["Se", "3a", 0, 0, 0.0832], ["Se", "3a", 0, 0, 0.1852], ["Se", "3a", 0, 0, 0.3606], ["Se", "3a", 0, 0, 0.6346], ["Se", "3a", 0, 0, 0.8063], ["Se", "3a", 0, 0, 0.9083]], "relaxed_in": "r²SCAN+rVV10", "starting_structure": "a calculated one from the Alexandria database"}, "ground_state": {"method": "r²SCAN+rVV10", "program": "dft", "energy_above_hull_meV_per_atom": 78, "magnetic_order": "none"}, "notes_on_the_results": {"notes": ["The undoped crystal's own electrons and holes change the coefficient by 10 μV/K or more up to 10²⁰ per cm³ at 300 K, up to 10²¹ at 600 K and up to 10²¹ at 900 K, and the second set's often at heavier doping and lower temperature too. Those values, of which some even have their sign reversed, hang on the overlap, and on giving electrons and holes the same relaxation time. r²SCAN can close a real gap. HSE06 gives these bands no gap.", "The bands have an overlap of 0.32 eV, against an overlap of 0.42 eV without spin–orbit coupling. A narrow gap or an overlap can change much with the method, and these results with it.", "The sums count the calculated bands' states within 1.2 eV of the band edges, with BoltzTraP2's limit on the Fermi function's argument (fd._FD_XMAX) set to 60. For the second set, our script finds the mean squared velocity at each energy in bins of 0.005 meV, on up to eight randomly shifted k-meshes.", "BoltzTraP2 interpolated the bands from 3,092 k-points that symmetry leaves distinct, and misses further points near the edges by about 1 meV. The crystal's lattice planes lie up to 20.7 Å apart, so each k-point near a band edge was put on a line of 16 across the zone, at right angles to those planes. As a check, the sums were repeated with lines of half as many, and with a Fourier series that is smoother from one line to the next, and on a coarser mesh of the interpolated bands, each time with other random shifts. That changes the given tables of Seebeck coefficients and conductivities by 1% or less, with a coefficient's size taken as at least 86 μV/K and at most 500.", "If the real crystal has a gap, even HSE06 may leave it too narrow or closed, since the structure was relaxed without one, which can move the bonds that set it.", "The undoped values hang on the overlap, and the coefficient above all on the assumption that electrons and holes have the same relaxation time. At 300, 600 and 900 K the two sets disagree even in its sign, so the bands alone don't settle it.", "The highest power factor is sought among the dopings of 10¹⁷ to 10²¹ per cm³ that give the coefficient the carriers' own sign, and leave the Fermi level within 0.5 eV of the overlap. At 300, 600 and 900 K it is still rising at one of those limits. At 300, 600 and 900 K its coefficient is under 100 μV/K in size, so the carriers' own conduction of heat would leave a poor thermoelectric."]}, "run_times": {"this_property": ["r²SCAN single point, 2 runs (11 atoms): 10 s (49 k-points) and 31 s (361 k-points) on 4 vCPUs (AMD EPYC).", "r²SCAN single point with band energies, 2 runs (11 atoms, 196 k-points): 16 s (bands at 104 k-points) and 31 s (bands at 269 k-points) on 16 vCPUs (AMD EPYC).", "r²SCAN single point with band energies (11 atoms, 196 k-points, bands at 19 k-points): 25 s on 4 vCPUs (AMD EPYC).", "r²SCAN+SOC single point with band energies, 5 runs (11 atoms, 256 k-points): from 34 s (bands at 21 k-points) to 2.4 min (bands at 225 k-points) on 16 vCPUs (AMD EPYC), summing to 8.1 min.", "r²SCAN+SOC single point with band energies, 11 runs (11 atoms, 256 k-points): from 2.3 min (bands at 230 k-points) to 11 min (bands at 229 k-points) on 16 vCPUs (Intel Xeon), summing to 56 min.", "BoltzTraP2, band interpolation and Boltzmann transport, 2 runs (11 atoms, 14 bands, 3,092 irreducible k-points): 3.1 to 3.8 min each on 16 vCPUs (AMD EPYC).", "BoltzTraP2, band interpolation and Boltzmann transport, 2 runs (11 atoms, 14 bands): 57 s (1,556 irreducible k-points) and 1.8 min (3,092 irreducible k-points) on 4 vCPUs.", "Together these used 19 vCPU-hours."]}}